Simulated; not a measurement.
{"formula": "Li3N", "space_group": "P6/mmm", "property": "the cohesive energy", "method": {"name": "diffusion Monte Carlo on cohesion, starting from the crystal as relaxed in r²SCAN", "program": "QMCPACK 4.4.0; Quantum ESPRESSO 7.5", "as_run": ["QMCPACK calculated the energy by diffusion Monte Carlo, with the nodes of LDA's orbitals, for the structure that r²SCAN relaxed, and moved no atom."], "by_quantity": ["cohesive energy: diffusion Monte Carlo"], "in_general": "Fixed-node diffusion Monte Carlo on LDA's orbitals with ccECP pseudopotentials, extrapolated from two supercells and two time steps, without vibrations or spin–orbit coupling. In our tests this set-up missed twelve simple crystals' measurements without zero-point energy (Goldzak et al., 2022) by 0.05 eV per atom on average and 0.12 at most. r²SCAN's average was 0.06. This set-up missed some compounds of Ti or later groups' metals by up to 0.8. Quantum ESPRESSO gives the crystal's orbitals and size corrections, and QMCPACK its energy. The free atoms are QMCPACK's on PySCF's orbitals, or PySCF's alone for H, Li, Be, Na and Mg. Our own scripts extrapolate the energies.", "caveats": ["The error is that of the walks' statistics and of the extrapolation from two supercells to an endless crystal, with an allowance for the fixed nodes and the pseudopotentials. That allowance, 0.06 eV per atom, mostly cancels between two forms of one formula. But a run scatters by about 0.02, or about its statistical error where that is larger, and such scatter doesn't cancel."]}, "notes": ["QMCPACK calculated the energy by diffusion Monte Carlo, with the nodes of LDA's orbitals, for the structure that r²SCAN relaxed, and moved no atom.", "The error is that of the walks' statistics and of the extrapolation from two supercells to an endless crystal, with an allowance for the fixed nodes and the pseudopotentials. That allowance, 0.06 eV per atom, mostly cancels between two forms of one formula. But a run scatters by about 0.02, or about its statistical error where that is larger, and such scatter doesn't cancel. The statistical error is a chosen aim, which longer walks would lower."], "structure": {"cell": {"a": 3.61, "c": 3.856}, "sites": [["Li", "1a", 0, 0, 0], ["Li", "2d", "1/3", "2/3", 0.5], ["N", "1b", 0, 0, 0.5]], "relaxed_in": "r²SCAN", "starting_structure": "a measured one from the Crystallography Open Database"}, "values": {"cohesive_energy_by_diffusion_Monte_Carlo_in_eV_per_atom": 2.86, "correction_by_diffusion_Monte_Carlo_to_the_cohesive_energy_in_eV_per_atom": 0.03}, "notes_on_the_results": {"notes": ["Cohesive energy by diffusion Monte Carlo: 2.86 ± 0.07 eV per atom, from free atoms with the same pseudopotentials, without zero-point motion.", "r²SCAN itself gives 2.83 eV per atom, so the correction by diffusion Monte Carlo is 0.03 ± 0.07.", "The walks were in supercells of 32 and 128 atoms at a time step of 0.025 Ha⁻¹, and in the smaller at 0.05 too. Their cohesive energies were first corrected in LDA, by +0.012 and −0.001 eV per atom for their k-points, and by −0.146 and −0.037 for their size, after Kwee, Zhang and Krakauer (2008). The extrapolation to an endless crystal then changes the larger's by +0.004, and that to no time step by −0.006. The walks' statistics alone give an error of 0.011."], "on_the_method": {"uncertainty_of_the_calculation": {"cohesive energy": "0.07 eV per atom"}}}, "run_times": {"this_calculation": ["Quantum ESPRESSO, LDA ground states without and with the KZK finite-size correction (4 atoms, 6×6×6 k-mesh, 300 Ry cutoff): 11 s on 16 vCPUs (Intel Xeon)."]}}